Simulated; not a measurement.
{"formula": "TiTa14Ru", "space_group": "Cmmm", "property": "magnetic ground state among collinear orders", "method": {"name": "r²SCAN", "program": "dft", "known_error": "On metals with no moment on V to Ni or in an f shell in our tests, it told rightly whether a magnet has a net moment or is an antiferromagnet in 4 of 7, gave moments to 7 of 18 that have no magnetic order, and made weak magnets' moments several times too large. Its competing phases and elements may have used any of our builds. Put on one zero, their energies agreed within 0.13 meV per atom in nine of ten, but about one magnetic run in fifty ended in another state."}, "notes": ["The moments are spins alone, and a site's is that within a sphere whose radius is about 0.4 of its atom's shortest bond.", "A label such as Ta3 counts that element's sites, in the structure's order.", "The values with spin–orbit coupling rest on a further run, with no atom moved and the spins started along c. All the others leave it out.", "The polarisation is averaged over about 0.1 eV.", "r²SCAN can give a metal moments that are too large, or that the real one lacks, and can choose the wrong order."], "caution": "Some of these results are doubtful; see the notes after them.", "structure": {"cell": {"a": 6.58, "b": 9.281, "c": 9.237}, "sites": [["Ti", "2a", 0, 0, 0], ["Ta", "2c", 0.5, 0, 0.5], ["Ta", "2d", 0, 0, 0.5], ["Ta", "4e", 0.25, 0.25, 0], ["Ta", "4f", 0.25, 0.25, 0.5], ["Ta", "8n", 0, 0.2448, 0.2486], ["Ta", "8o", 0.2559, 0, 0.2425], ["Ru", "2b", 0.5, 0, 0]], "relaxed_in": "r²SCAN", "starting_structure": "a calculated one from the Alexandria database"}, "values": {"magnetic_order": "ferromagnetic", "kind_of_order_is_decided_in_this_method": false, "net_moment_μB_per_formula_unit": 1.03, "magnetisation_T": 0.043, "site_moments_μB": {"Ti": 0.52, "Ta3": 0.05, "Ta6": 0.03}, "spin_polarisation_at_fermi_level_percent": 1, "with_spin_orbit": {"sizes_of_spin_moments_μB": {"Ti": 0.53}, "net_spin_moment_μB_per_formula_unit": 1.11}, "without_it_on_the_same_k_points": {"sizes_of_spin_moments_μB": {"Ti": 0.55}, "net_spin_moment_μB_per_formula_unit": 1.16}, "list_of_orders": [{"order": "parallel spins", "energy_meV_per_magnetic_atom": 0}, {"order": "spins opposed in none of the Ti–Ti pairs at 5.69 Å and all at 9.23 Å", "energy_meV_per_magnetic_atom": 3.0}, {"order": "spins opposed in half of the Ti–Ti pairs at 5.69 Å and none at 9.23 Å (0.4 μB on Ti)", "energy_meV_per_magnetic_atom": 5.5}, {"order": "spins opposed in all of the Ti–Ti pairs at 5.69 Å and none at 9.23 Å", "energy_meV_per_magnetic_atom": 6.4}]}, "ground_state": {"method": "r²SCAN", "program": "dft", "energy_above_hull_meV_per_atom": 49}, "notes_on_the_results": {"notes": ["By their coarse meshes of k-points, the list's energies can be several meV off.", "The magnetic order is undecided, since the lowest states are too close to rank with confidence. One of them has opposed spins and no net moment, and the values are for another.", "This is the lowest state found from seven collinear starts. The list's distances and energies, per Ti, are from rougher runs with fewer k-points, on the structure relaxed from parallel spins. With the two compared states relaxed and with the full k-points, the best other state lies 1.3 meV per Ti higher. The list leaves out further states, from +8.9 up."]}}